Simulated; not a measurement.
{"formula": "Cu2ZnGeS4", "space_group": "I-42m", "property": "point defect", "of": {"defect": "Ge vacancy"}, "method": {"name": "r²SCAN supercell at one k-point, searched from several starting structures in PBEsol, corrected for its size, and set against HSE06's band edges", "program": "VASP 6.6.1, with our DFT code for the band edges and the permittivity, and pydefect 0.10.1 for the correction", "known_error": "This sort of defect wasn't checked systematically, but donors' levels deeper than 0.1 eV were 0.4 eV from measured ones on average, and anion vacancies' 0.6 eV; formation energies were 0.5 eV off for Schottky and Frenkel pairs, nearly all in halides, and a like calculation of neutral oxygen vacancies was 0.8 eV off."}, "notes": ["Charges from +4 to −4 were calculated, in a supercell of 48 atoms whose images lie 9.9 Å apart. There, at one mean-value k-point, away from Γ, VASP relaxed 55 defect structures with PBEsol, and then, with r²SCAN, the best at each charge that the defect held. A relaxation stops, often at its first step in the second functional, once it is predicted to gain under 4 meV more in the first or 8 meV in the second, and that gain is counted. One that runs out of steps may have up to 50 meV left. The size correction (after Kumagai and Oba) uses a static permittivity of 10.0 to 10.7 by axis.", "At a charge of −2 or above, the vacancy's holes can bond the anions around it in many ways. So further starting structures brought those anions together, or moved one towards the empty site. The most promising new structures, if any, were also relaxed in r²SCAN, and count where it finds them clearly lower. A still lower one isn't ruled out.", "The remaining notes are on the crystal's structure and ground state.", "r²SCAN puts Cu's and Ag's filled d levels too high, so such a compound's gap is typically 0.6 to 1.1 eV too narrow, and can close."], "caution": "Some of these results are doubtful; see the notes after them.", "structure": {"cell": {"a": 5.28, "c": 10.627}, "sites": [["Cu", "4d", 0, 0.5, 0.25], ["Zn", "2a", 0, 0, 0], ["Ge", "2b", 0, 0, 0.5], ["S", "8i", 0.2422, 0.2422, 0.3731]], "relaxed_in": "r²SCAN", "starting_structure": "a calculated one from the Materials Project"}, "values": {"host_band_gap_eV": 1.64, "stable_charges": null, "transition_levels": [{"charges": "+2/0", "above_valence_band_eV": null, "below_conduction_band_eV": null}, {"charges": "0/-1", "above_valence_band_eV": null, "below_conduction_band_eV": null}, {"charges": "-1/-2", "above_valence_band_eV": null, "below_conduction_band_eV": null}, {"charges": "-2/-3", "above_valence_band_eV": null, "below_conduction_band_eV": null}], "formation_energy_with_fermi_level_at_valence_band_top_eV": {"+2": null, "+1": 3.73, "0": null, "-1": null, "-2": null, "-3": null, "-4": null}, "formation_energy_with_fermi_level_in_mid_gap_eV": null, "growth_for_these_energies": {"favours_the_defect": "most", "chemical_potentials_from_elements_at_0_K_eV": {"Ge": -0.1}, "in_equilibrium_with": ["solid GeS₂ from the Materials Project", "solid ZnS from the Materials Project", "solid Cu₅Ge₂S₇ (structure by analogy)"]}, "opposite_growth": {"chemical_potentials_from_elements_at_0_K_eV": {"Ge": 0.0}, "in_equilibrium_with": ["elemental Ge"], "adds_to_formation_energy_eV": 0.1}, "unpaired_electrons": {"+2": 0, "0": null, "-1": null, "-2": null, "-3": null}}, "ground_state": {"method": "r²SCAN", "program": "our DFT code", "energy_above_hull_meV_per_atom": 0, "magnetic_order": "none"}, "notes_on_the_results": {"notes": ["Aligned by the mean electrostatic potential, HSE06's valence-band top lies 0.67 eV below r²SCAN's, and its conduction-band bottom 0.16 eV above r²SCAN's, whose gap is 0.80 eV with the supercell's settings. Unless it is said below, a deep level stays put while those edges move, so its depth changes by that edge's shift.", "At a charge of −3, with one unpaired electron, its 4 nearest S (at first 2.26 Å away) move about 0.05 Å inwards. At a charge of −2, with two unpaired electrons, its 4 nearest S (at first 2.26 Å away) move about 0.05 Å inwards. At a charge of −1, with one unpaired electron, its 4 nearest S (at first 2.26 Å away) move about 0.05 Å inwards. At a charge of +2, one S atom nearby moves 2.3 Å, into the empty site, and then has 3 S at 2.12 to 2.37 Å.", "At a charge of 0 it or the atoms near it can rearrange, but the best such structure that was found seems to miss being stable by 0.16 eV (which isn't settled) where it comes nearest: its 4 nearest S (at first 2.26 Å away) move by up to 0.1 Å outwards and 0.6 Å inwards, and two S have formed a bond of 2.14 Å.", "This method gives each carrier all of its band edge's move from r²SCAN to HSE06, or none of it, though a carrier may really take a part. Carriers that several atoms near the defect share are given none, which may leave the calculated state too low at a charge of +2, +1, 0, −1, −2 and −3. Carriers in a wide orbital are given all of it, which raises the calculated state by 4.0 eV at a charge of +4, and may be too much. So the energy at a charge of +4, +2, 0, −1, −2 or −3 turns on that, and isn't settled. That leaves the list of stable charges, the formation energy in mid-gap and the levels (+2/−1), (−1/−2) and (−2/−3) unsettled.", "The closed shell at a charge of 0 came out unstable beside a stable open one, from whose structure it wasn't started. So a lower form or spin of it may have been missed, and its energy and levels aren't settled. That charge may be the lowest in mid-gap, so the energy there isn't settled. With the Fermi level at the conduction-band bottom, Zn on Ge's site and a distant vacancy of Zn together seem to cost less, so there this vacancy may turn into such a pair. The closed shell at a charge of −4 didn't come out stable, but may be, since in r²SCAN the size correction and the valence-band top's move to HSE06's come to over two thirds of its level's height.", "At a charge of −4, where it isn't stable, the last carriers may be the band's own, which only so small a cell holds near the defect. The size correction reaches 4.0 eV, so the energy at a charge of −3 and −4 is less sure. Each charge's spin was chosen at a k-point that splits degenerate levels, and in PBEsol unless another came close there, so a higher one may be the true one. At a charge of +2 it has in effect become S on Ge's site beside a vacancy of S. No barrier to that change was calculated, so a plain vacancy may persist, with other levels. Only the nearest neighbours are listed, so longer bonds may be left out.", "Another form of this crystal is 5 meV per atom lower, so this one may be unstable to a distortion that this supercell can't hold.", "Separate calculations, on this crystal or similar ones, suggest that, at a charge of 0, −1, −2, −3 or −4, the vacancy may have a lower structure than this search found, in which an atom of another element has left its own site for the empty one. So the values that this is estimated to change most aren't given, and others may be off by some tenths of an eV. The other values and notes are for the structures that were found, which may persist behind a barrier that wasn't calculated."]}, "run_times": {"this_property": ["Our DFT code, r²SCAN single point (8 atoms, 75 k-points): 12 s on 4 vCPUs (AMD EPYC 7R43).", "Our DFT code, HSE06 single point with band energies (8 atoms, 5×5×5 k-mesh, bands at 1 k-point): 40 s on 16 vCPUs (AMD EPYC).", "Our DFT code, r²SCAN single point with band energies (8 atoms, 147 k-points, bands at 4 k-points): 8 s on 4 vCPUs (AMD EPYC).", "Our DFT code, r²SCAN DFPT Γ-point phonons, permittivity and Born charges with their ground state (8 atoms, 245 k-points, further k-points of its own for the field's response): 3.8 min on 4 vCPUs (Intel Xeon Platinum 8259CL).", "pydefect, finite-size charge corrections, 58 runs: 2 to 3 s each on 4 vCPUs (Intel Xeon), summing to 2.0 min.", "Its runs, timed or not, include those on the perfect crystal, and any on an element, but not those behind its hull of competing phases."]}}